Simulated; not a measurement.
{"formula": "CuAu2InO6", "space_group": "C2/c", "property": "relaxed structure and formation energy", "method": {"name": "r²SCAN+U+rVV10 (U = 3 eV on Cu)", "program": "our DFT code", "known_error": "On oxides, oxysalts and halides of mono- and divalent Cu in our tests, each left out of the fit of its elements' energies, it missed measured formation enthalpies by 0.02 eV per atom on average. Its competing phases and elements may have used any of our builds. Put on one zero, their energies agreed within 0.13 meV per atom in nine of ten, but about one magnetic run in fifty ended in another state."}, "notes": ["A learned potential took the relaxation's first steps, and DFT finished it. No distortion of lower symmetry was looked for, except any that an order of spins or orbitals brings, so the crystal may be unstable against one.", "The values with spin–orbit coupling rest on a further run, with no atom moved. All the others leave it out. In our tests on six compounds, our DFT code and VASP differed by 0.01 eV per atom on average in the coupling's effect on the formation energy.", "The hull is built from a list of measured and predicted phases of these elements, in the same method. Most of those were relaxed by a learned potential and then loosely by DFT, which in a few left the potential's cell as it was.", "The energies of the metals with a U, and of O₂, F₂ and Cl₂, each have a shift that is fitted to measured formation enthalpies.", "A label such as O1 counts that element's sites, in the structure's order.", "The formation energy is relative to Cu's fitted energy, fcc Au, fcc In and O₂'s fitted energy.", "Our list of phases has no other structure of this formula, so none was compared."], "structure": {"cell": {"a": 11.457, "b": 6.512, "c": 7.003, "beta": 103.88}, "sites": [["Cu", "4e", 0, 0.1211, 0.25], ["Au", "8f", 0.2469, 0.3653, 0.2445], ["In", "4e", 0, 0.6303, 0.25], ["O", "8f", 0.0691, 0.3318, 0.1351], ["O", "8f", 0.0792, 0.0898, 0.6484], ["O", "8f", 0.1953, 0.3879, 0.8589]], "relaxed_in": "r²SCAN+U+rVV10 (U = 3 eV on Cu)", "before_relaxation": {"source": "a calculated one from the Alexandria database", "space_group": "C2/c", "cell": {"a": 11.567, "b": 6.521, "c": 7.582, "beta": 103.17}, "sites": [["Cu", "4e", 0, 0.1173, 0.25], ["Au", "8f", 0.2476, 0.3635, 0.2429], ["In", "4e", 0, 0.6228, 0.25], ["O", "8f", 0.07, 0.3293, 0.1421], ["O", "8f", 0.0777, 0.0946, 0.6526], ["O", "8f", 0.1958, 0.3913, 0.8634]]}}, "values": {"formation_energy_eV_per_atom": -0.704, "energy_above_hull_meV_per_atom": 64, "band_gap_eV": 0.68, "gap_is_direct": false, "least_direct_gap_eV": 0.92, "density_g_per_cm3": 8.75, "volume_Å3_per_atom": 12.68, "magnetic_order": "none", "formation_energy_with_spin_orbit_eV_per_atom": -0.721, "band_gap_with_spin_orbit_eV": 0.66, "least_direct_gap_with_spin_orbit_eV": 0.87, "dimensions_of_bonding": 2, "is_polar": false, "nearest_neighbours_Å": {"Cu–O": 1.86, "Au–O": 1.95, "In–O": 2.19}, "neighbours": {"Cu": "4 O (2 at 1.86 and 2 at 1.88 Å) [CuO₄ square, angles 85 to 95°]", "Au": "5 O (4 at 1.95 to 2.01 and 1 at 2.63 Å) [AuO₄ square, angles 82 to 100°]", "In": "8 O (6 at 2.19 to 2.31 and 2 at 2.63 Å)", "O1": "1 Cu at 1.86 Å, 1 Au at 2.01 Å (Cu–O–Au 114°) and 2 In at 2.31 and 2.63 Å", "O2": "1 Cu at 1.88 Å, 1 Au at 1.97 Å (Cu–O–Au 120°) and 1 In at 2.23 Å", "O3": "3 Au (1 at 1.95, 1 at 1.98 and 1 at 2.63 Å) and 1 In at 2.19 Å"}, "shortest_distances_of_other_pairs_Å": {"Cu–In": 3.2, "Cu–Au": 3.25, "Au–Au": 3.26, "Au–In": 3.27, "Cu–Cu": 3.84, "In–In": 3.89}, "lowest_mixture_of_other_formulas": [{"formula": "Au3InO6", "space_group": "C2/m", "share_of_atoms": 0.667, "formation_energy_eV_per_atom": -0.663, "structure_is_from": "our own calculations"}, {"formula": "CuO", "space_group": "C2/c", "share_of_atoms": 0.2, "formation_energy_eV_per_atom": -0.818, "structure_is_from": "the Materials Project"}, {"formula": "In2O3", "space_group": "Ia-3", "share_of_atoms": 0.083, "formation_energy_eV_per_atom": -1.941, "structure_is_from": "the Materials Project"}, {"formula": "O2", "share_of_atoms": 0.05}], "energy_above_that_mixture_meV_per_atom": 64}, "notes_on_the_results": {"notes": ["With a gap as narrow as this crystal's, r²SCAN+U+rVV10 can put the wrong valley lowest, as it does in Ge.", "Through its 4 O, Cu shares edges with 2 In, and corners with 4 Au and 2 In. Through its 5 O, Au shares edges with 1 Au and 3 In, and corners with 2 Cu and 4 Au (Au–O–Au 112 to 117°). Through its 8 O, In shares edges with 2 Cu, 6 Au and 2 In, and corners with 2 Cu.", "The strongest bonds, judged by their lengths, form layers, and the shortest contact between those is Au–O at 2.63 Å. The longer bonds between the layers would make it count as three-dimensional if all were about 0.1 Å shorter, so calling it layered says little about how firmly the layers hold.", "No lower state came from starting with parallel or opposed spins.", "Occupations of the d shells' natural orbitals, out of 1 for each spin, with U = 3 eV on Cu: Cu, 0.99 × 3, 0.98, 0.65 in both spins.", "The band gap is indirect, from a point near k = (0.13, 0.12, 0.21) to the zone-boundary point k = (0.5, 0.5, −0.5). The least direct gap lies at a point near k = (0.17, 0.33, −0.24). Here k is in the reciprocal axes of the conventional cell.", "r²SCAN+U+rVV10 puts Cu's and Ag's filled d levels too high, so such a compound's gap is typically 0.8 to 1.5 eV too narrow, and can close."]}, "run_times": {"relaxation_and_ground_state": ["The learned potential PET-MAD, first guess at the structure, which DFT may not use (20 atoms): 14 s on 4 vCPUs (AMD EPYC).", "Our DFT code, r²SCAN+U+rVV10 single point, 3 runs (20 atoms): from 9 s (36 k-points, spin-polarised) to 20 s (6×6×6 k-mesh) on 16 vCPUs, summing to 38 s.", "Our DFT code, r²SCAN+U+rVV10 single point, 2 runs (20 atoms, 48 k-points): 13 s (light settings) and 16 s on 4 vCPUs (AMD EPYC).", "Our DFT code, r²SCAN+U+rVV10 relaxation, 3 runs (20 atoms): from 9 s (180 k-points, 2 steps) to 19 s (72 k-points, 9 steps) on 16 vCPUs (AMD EPYC), summing to 41 s.", "Our DFT code, r²SCAN+U+rVV10 single point with band energies, 3 runs (20 atoms, 180 k-points): from 12 s (bands at 15 k-points) to 26 s (bands at 150 k-points) on 16 vCPUs (AMD EPYC), summing to 56 s.", "Our DFT code, r²SCAN+U+rVV10+SOC single point with band energies (20 atoms, 48 k-points, bands at 14 k-points): 21 s on 16 vCPUs (AMD EPYC).", "Together these used 44 vCPU-minutes."]}}